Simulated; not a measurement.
{"material": "amorphous C₆₄Si₃₆ at 2.152 g/cm³", "family": "covalent amorphous films", "design": {"base": "Si", "second": "C", "second_percent": 64, "third": null, "third_percent": 0, "fourth": null, "fourth_percent": 0, "packing": 79}, "nominal_atomic_percent": {"C": 64.0, "Si": 36.0}, "method": "One cell of this glass, which learned potentials quenched from the melt and DFT then relaxed. One cell's values scatter about the glass's. Springs hindered gas molecules from forming while it was hot, and where there is Si they also hinder any O from bonding to C or H. The density is an input. So fast a quench leaves far more dangling bonds than a real film has, and the composition may really crystallise or unmix. VASP then calculated the cells in r²SCAN+rVV10 at one k-point, without spin. A cell counts as relaxed if no force is over 0.15 eV/Å. A learned potential proposes how the ions follow a strain or a field, and directions in which it slides are pinned. That can leave one cell's modulus a fifth too high. The moduli are Voigt's averages, an upper bound. Neighbours are counted within 0.4 Å of the sum of their covalent radii but not across four-membered rings, and their means are over the atoms other than hydrogen. The mean bond length averages each kind of bond's median, and leaves out bonds to hydrogen. The formation energy is from the elements' crystals and molecules, whose runs had their own cutoff and k-meshes, with no correction. The electrons' responses are plain r²SCAN's. The spectrum is of independent electrons on a finer mesh, with the empty bands raised by HSE06's shift. The index is at 633 nm, from ε∞ in a finite field, with that spectrum's dispersion. A defect's absorption can pull a cell's index below √ε∞.", "check_against_measurements": {"summary": "Against measurements on deposited films, at their measured densities, this method's mean error, and its root-mean-square error in a change, were: Young's modulus 15% high and 31% (9 cases, and 4 with no value); index 31% high and 76% (10 cases, and 7 with no value); dielectric constant κ 4% low and 23% (13 cases, and 1 with no value). Over amorphous materials of all sorts, they were 1% high and 2% for 50 bond lengths, and 1% high and 13% for 53 coordination numbers. The index did no better than predicting no change. No formation energy or thermal conductivity was compared.", "properties": {"Young's modulus": {"bar": "missed, with an error in a change of 31%, against a bar of 22% and 143% for predicting no change", "least_change_taken_as_resolved": "37%"}, "dielectric constant κ": {"bar": "missed, with an error in a change of 23%, against a bar of 15% and 40% for predicting no change", "least_change_taken_as_resolved": "27%"}, "mean bond length": {"bar": "missed, with an error in a change of 2.7% among films, against a bar of 2% and 22% for predicting no change", "least_change_taken_as_resolved": "4%"}, "mean coordination number": {"bar": "missed, with an error in a change of 13% (15% among films), against a bar of 10% and 69% for predicting no change", "least_change_taken_as_resolved": "17%"}}, "failed": {"refractive index": "an error in a change of 76%, against a bar of 3.5% and 18% for predicting no change"}}, "atoms_in_the_cell": {"C": 64, "Si": 36}, "density_g_per_cm3": 2.152, "youngs_modulus_gpa": 169.408, "mean_coordination": 3.44, "mean_bond_length_angstrom": 1.807, "formation_energy_ev_per_atom": 0.479, "pressure_gpa": -3.611, "bulk_modulus_gpa": 98.351, "shear_modulus_gpa": 69.835, "failures": [], "structure_from_the_learned_potential": {"cubic_cell_side_angstrom": 11.115, "positions_angstrom": {"C": [[7.665, 8.536, 1.774], [3.899, 0.08, 2.043], [8.617, 4.877, 8.734], [4.351, 5.301, 10.938], [2.971, 3.213, 9.531], [5.495, 9.33, 0.218], [3.638, 5.784, 4.347], [7.074, 9.693, 8.452], [8.975, 10.471, 2.603], [9.583, 5.883, 8.283], [9.884, 10.638, 9.64], [7.439, 5.693, 0.743], [1.879, 4.925, 11.026], [1.738, 1.103, 1.271], [9.474, 7.866, 3.836], [4.534, 0.41, 9.781], [9.021, 7.885, 10.461], [3.914, 1.397, 7.071], [6.377, 10.2, 5.468], [2.326, 10.121, 11.087], [9.379, 6.641, 2.882], [10.974, 8.004, 7.966], [8.014, 2.604, 8.101], [3.087, 5.545, 0.362], [2.515, 3.224, 5.85], [9.484, 9.938, 6.393], [2.632, 1.505, 3.545], [5.242, 11.027, 5.639], [3.484, 1.3, 4.661], [8.293, 1.286, 7.755], [10.153, 1.991, 5.61], [0.89, 2.264, 1.434], [0.866, 5.521, 5.235], [8.957, 1.943, 2.363], [5.742, 9.978, 3.11], [1.525, 0.219, 0.179], [9.962, 4.105, 0.34], [1.61, 2.409, 3.722], [8.331, 9.897, 1.283], [1.883, 3.712, 10.257], [2.769, 0.857, 2.277], [3.354, 2.031, 5.891], [10.364, 3.302, 5.723], [8.967, 0.749, 2.624], [4.701, 10.907, 3.193], [0.042, 6.134, 6.324], [10.292, 5.367, 7.113], [4.783, 0.306, 6.927], [4.987, 7.046, 2.104], [1.556, 0.571, 8.726], [5.666, 8.017, 10.434], [0.011, 7.542, 6.666], [11.033, 3.99, 3.197], [8.79, 3.741, 7.795], [11.062, 8.995, 1.255], [1.325, 10.389, 8.346], [6.601, 9.723, 4.19], [1.24, 6.244, 3.938], [0.798, 2.893, 2.669], [4.49, 0.34, 4.5], [2.58, 6.263, 3.519], [1.529, 3.19, 4.867], [0.31, 4.066, 4.786], [9.813, 4.054, 6.838]], "Si": [[6.739, 3.151, 9.495], [4.514, 4.317, 9.4], [8.28, 4.489, 10.625], [10.375, 7.02, 9.467], [8.076, 0.008, 9.081], [6.816, 10.688, 0.598], [7.484, 9.304, 6.686], [2.151, 9.065, 9.501], [11.089, 5.869, 2.635], [4.312, 8.113, 8.973], [7.329, 8.089, 9.47], [9.424, 3.657, 2.234], [2.829, 5.12, 5.919], [3.214, 1.506, 8.841], [8.576, 7.139, 1.074], [7.711, 6.373, 7.905], [10.648, 9.793, 8.073], [4.081, 10.539, 0.242], [9.302, 0.688, 6.353], [0.181, 5.643, 0.255], [3.1, 6.862, 1.787], [10.44, 8.666, 5.268], [7.791, 5.32, 2.677], [5.388, 6.137, 3.78], [0.19, 0.777, 9.989], [0.206, 2.885, 10.938], [5.696, 6.378, 0.451], [4.429, 6.106, 7.589], [8.114, 9.01, 3.472], [6.187, 1.143, 10.278], [5.831, 8.652, 1.873], [9.733, 9.457, 0.051], [1.597, 8.543, 0.718], [5.202, 10.315, 8.418], [6.308, 6.887, 6.131], [10.582, 9.404, 2.945]]}}, "structure_relaxed_by_dft": {"cubic_cell_side_angstrom": 11.115, "positions_angstrom": {"C": [[7.66, 8.544, 1.767], [3.905, 0.08, 2.036], [8.64, 4.848, 8.753], [4.355, 5.306, 10.913], [2.952, 3.205, 9.5], [5.51, 9.339, 0.186], [3.669, 5.763, 4.33], [7.075, 9.71, 8.491], [8.988, 10.467, 2.622], [9.623, 5.845, 8.311], [9.881, 10.647, 9.678], [7.437, 5.68, 0.741], [1.879, 4.937, 11.002], [1.755, 1.131, 1.249], [9.457, 7.86, 3.841], [4.512, 0.438, 9.772], [9.041, 7.881, 10.489], [3.926, 1.402, 7.072], [6.377, 10.196, 5.483], [2.325, 10.147, 11.042], [9.339, 6.621, 2.899], [10.862, 7.999, 7.954], [7.993, 2.601, 8.12], [3.096, 5.548, 0.354], [2.524, 3.218, 5.842], [9.446, 9.959, 6.415], [2.621, 1.487, 3.544], [5.242, 11.015, 5.648], [3.459, 1.269, 4.668], [8.31, 1.275, 7.837], [10.179, 1.954, 5.465], [0.901, 2.287, 1.419], [0.879, 5.509, 5.249], [8.948, 1.934, 2.323], [5.719, 9.946, 3.128], [1.537, 0.264, 0.153], [9.977, 4.127, 0.365], [1.597, 2.393, 3.722], [8.337, 9.9, 1.301], [1.868, 3.72, 10.238], [2.785, 0.87, 2.266], [3.345, 2.023, 5.892], [10.36, 3.289, 5.714], [8.987, 0.741, 2.608], [4.689, 10.882, 3.205], [0.065, 6.127, 6.339], [10.314, 5.357, 7.121], [4.793, 0.31, 6.939], [4.986, 7.057, 2.083], [1.513, 0.557, 8.655], [5.68, 8.007, 10.42], [11.108, 7.537, 6.665], [11.036, 3.993, 3.206], [8.781, 3.729, 7.779], [11.08, 8.987, 1.287], [1.278, 10.345, 8.347], [6.581, 9.697, 4.202], [1.246, 6.27, 3.946], [0.795, 2.903, 2.662], [4.471, 0.31, 4.511], [2.579, 6.253, 3.511], [1.53, 3.182, 4.86], [0.322, 4.073, 4.797], [9.816, 4.034, 6.823]], "Si": [[6.745, 3.16, 9.521], [4.509, 4.322, 9.359], [8.302, 4.491, 10.638], [10.389, 7.011, 9.495], [8.073, 11.115, 9.174], [6.883, 10.675, 0.467], [7.506, 9.335, 6.713], [2.171, 9.065, 9.478], [11.074, 5.88, 2.677], [4.326, 8.135, 8.974], [7.354, 8.088, 9.482], [9.425, 3.644, 2.226], [2.836, 5.128, 5.902], [3.179, 1.485, 8.817], [8.575, 7.142, 1.088], [7.75, 6.357, 7.95], [10.596, 9.799, 8.094], [4.08, 10.545, 0.216], [9.319, 0.73, 6.393], [0.178, 5.645, 0.287], [3.106, 6.854, 1.778], [10.44, 8.67, 5.255], [7.784, 5.294, 2.657], [5.391, 6.148, 3.752], [0.174, 0.811, 9.95], [0.192, 2.888, 10.921], [5.704, 6.384, 0.444], [4.448, 6.157, 7.577], [8.1, 9.016, 3.475], [6.064, 1.229, 10.414], [5.828, 8.662, 1.848], [9.757, 9.456, 0.074], [1.604, 8.557, 0.702], [5.203, 10.315, 8.426], [6.409, 6.917, 6.138], [10.582, 9.405, 2.969]]}}, "run_times": ["melt and quenches on learned NEPs in LAMMPS, and an anneal on PET-MAD-S 1.6, 6 runs (100 atoms): 2,375 to 4,227 s each on 4 vCPUs (AMD EPYC, Intel Xeon).", "r²SCAN+rVV10 relaxation in VASP, 5 runs (100 atoms): 275 to 1,174 s each on 16 vCPUs (AMD EPYC, Intel Xeon).", "r²SCAN response to a field in VASP, 2 runs (100 atoms): 1,627 to 1,936 s each on 16 vCPUs (AMD EPYC).", "a step, with no result, 2 runs: 8,304 to 9,721 s each on 16 vCPUs (AMD EPYC).", "r²SCAN+rVV10 force constants in VASP (100 atoms): 788 s on 16 vCPUs (Intel Xeon).", "r²SCAN+rVV10 elastic constants in VASP, 5 runs (100 atoms): 887 to 1,320 s each on 16 vCPUs (AMD EPYC, Intel Xeon).", "HSE06 levels in VASP, 3 runs (100 atoms): 72 to 142 s each on 16 vCPUs (AMD EPYC, Intel Xeon).", "r²SCAN optical spectrum in VASP, 3 runs (100 atoms): 331 to 810 s each on 16 vCPUs (AMD EPYC, Intel Xeon).", "r²SCAN response to a field in VASP, with no result: 42 s on 16 vCPUs (AMD EPYC)."]}